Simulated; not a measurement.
{"formula": "CoSbTe", "space_group": "P2_13", "property": "orbital make-up of the electronic states", "method": {"name": "r²SCAN, with Löwdin's projections of the states", "program": "our DFT code", "known_error": "In our tests on 61 crystals, our DFT code and VASP agreed within 0.05 eV on a centre and 1 point on a share nine times in ten, but another choice of orbitals often changes a share by 10 to 60% of itself, and typically moves a centre by 0.1 eV, or by 0.3 for an early metal's d and 0.7 for a metal's p."}, "notes": ["Our DFT code projects the states on free atoms' orbitals, made orthogonal by Löwdin's method, and our own script averages over energy, so counts and shares are approximate.", "A shell's centre is the mean energy of the middle 80% of its filled states, over all its element's atoms, and its marks are the means around their 10% and 90% points. Its count includes its share of the bonds, so a formally empty shell has one too.", "Energies are from the valence-band top, and states are counted down to −12 eV, or −17 for Sb 5s, Sb 5p, Te 5s and Te 5p. A shell may have gaps between its marks, so its centre is a mean and needn't be a level. Weight in a distant band can pull a mark far out, and the centre too.", "The shares of the highest filled and the lowest empty state are means over any states that are degenerate with them. Those within 0.3 eV can differ, since a flatter band nearby can outweigh that state.", "The rest of the states lies in shells that aren't named, such as most elements' outer s, or in no orbital, as between the atoms. Most metals' empty p shells aren't projected on, so their neighbours' counts and shares take in part of that weight.", "These states are calculated without spin–orbit coupling, which would split Sb 5p and Te 5p."], "caution": "The crystal's structure or ground state is in some doubt; see the notes after the results.", "structure": {"cell": {"a": 6.25}, "sites": [["Co", "4a", 0.2501, 0.2501, 0.2501], ["Sb", "4a", 0.6192, 0.6192, 0.6192], ["Te", "4a", 0.8797, 0.8797, 0.8797]], "relaxed_in": "r²SCAN", "starting_structure": "a calculated one from the Alexandria database"}, "values": {"filled_shells": {"Co 3d": {"electrons_per_atom": 8.0, "centre_eV": -1.32, "lower_mark_eV": -3.0, "upper_mark_eV": -0.6}, "Sb 5s": {"electrons_per_atom": 1.7, "centre_eV": -8.93, "lower_mark_eV": -11.4, "upper_mark_eV": -4.4}, "Sb 5p": {"electrons_per_atom": 3.3, "centre_eV": -2.96, "lower_mark_eV": -7.3, "upper_mark_eV": -0.7}, "Te 5s": {"electrons_per_atom": 1.8, "centre_eV": -11.63, "lower_mark_eV": -13.1, "upper_mark_eV": -6.8}, "Te 5p": {"electrons_per_atom": 4.2, "centre_eV": -3.49, "lower_mark_eV": -6.7, "upper_mark_eV": -0.9}}, "shares_within_0.3_eV_of_the_valence_band_top_percent": {"Te 5p": 32, "Co 3d": 30, "Sb 5p": 29, "Sb 5s": 1, "Te 5s": 1, "the rest": 7}, "shares_within_0.3_eV_of_the_conduction_band_bottom_percent": {"Co 3d": 66, "Te 5p": 12, "Sb 5p": 12, "Sb 5s": 5, "Te 5s": 3, "the rest": 3}, "shares_of_the_highest_filled_state_percent": {"Sb 5p": 36, "Te 5p": 36, "Co 3d": 18, "Sb 5s": 1, "Te 5s": 1, "the rest": 8}, "shares_of_the_lowest_empty_state_percent": {"Co 3d": 80, "Te 5p": 7, "Sb 5s": 5, "Sb 5p": 4, "Te 5s": 3, "the rest": 1}}, "ground_state": {"method": "r²SCAN", "program": "our DFT code", "energy_above_hull_meV_per_atom": 43, "magnetic_order": "none"}, "notes_on_the_results": {"notes": ["The remaining notes are on the crystal's structure and ground state.", "The crystal lies 43 meV per atom above another structure of this formula, one built by analogy with a form of FeSbTe, in space group P2_1/c.", "Without spin–orbit coupling, a narrow gap in r²SCAN of a compound of Sb, Te, Hg or Tl can be too wide as well as too narrow."]}, "run_times": {"this_property": ["Our DFT code, r²SCAN single point with density of states (12 atoms, 5×5×5 k-mesh, 9×9×9 k-mesh for the density of states): 17 s on 16 vCPUs (AMD EPYC)."]}}